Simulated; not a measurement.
{"formula": "CeMg2H7", "space_group": "P4_12_12", "property": "lattice thermal conductivity", "of": {"temperature_K": 300}, "method": {"name": "the phonons' Boltzmann equation with three-phonon, four-phonon and isotope scattering but none by spins, and wave-like tunnelling between branches, on forces from r²SCAN", "program": "The DFT code, phono3py 4.13 and FourPhonon 1.3, with our own scripts for the force constants", "known_error": "In our test of r²SCAN near 300 K on 44 crystals that are bonded in three dimensions, it lay typically 13% above single crystals' measured values and 50% above polycrystals', and one in ten was off by a factor of 2. None of those was a metal or a magnet, or held hydrogen."}, "notes": ["The crystal is taken as perfectly ordered, and any mixing of its elements on one kind of site, as in a solid solution, would usually lower the conductivity, and greatly if their masses differ widely.", "The conductivity is a mean over directions, for the perfect lattice as it is at 0 K, whether or not that survives to this temperature.", "The force constants were fitted to the forces in 36 randomly displaced supercells, with Born charges found by perturbation theory with PBEsol+U, on the crystal as relaxed in that, with a U of 4 eV on Ce.", "The forces are those of the ferromagnetic state that was calculated, at 0 K. Heat that the spins carry is left out, and so is their scattering of phonons. That scattering would lower the lattice's part, above all where the spins are disordered. In our test at 300 K, MnF₂, MnO and MnTe, and NiO and Fe₂O₃ with a U, came out at 0.7 to 1.4 times their measured conductivities, but Cr₂O₃ at 3.4 times.", "The strongest bonds set the cubic forces' share, which says little of a loosely held atom.", "The carriers' medians are weighted by the heat that each mode carries, and that of the free path needn't be the product of the other two. These medians follow whichever modes still carry the heat, so more scattering can raise them.", "Branches are counted from the lowest at each wavevector.", "The phonons' mesh has 75 wavevectors, and a listed mode's share of the heat is that of all its equivalent wavevectors together. The modes nearest Γ also stand for the longer waves that the mesh misses, so their shares, and those of the lowest frequencies, depend on the mesh.", "Tunnelling between branches is in the conductivity, and is left out of the shares of the heat and of the medians.", "Hydrogen's zero-point motion is large, and its effect on the force constants is left out. In our test, r²SCAN gave LiH 1.5 times its measured conductivity, and NaH 3 times a pressed pellet's.", "The heat capacity and the diffusivity too are the vibrations' alone.", "Wavevectors q are in the reciprocal axes of the conventional cell.", "The remaining notes are on the crystal's structure and ground state.", "r²SCAN leaves the 4f electron of trivalent Ce at the Fermi level, which can make an insulator a metal. A partly filled 4f shell has several states in r²SCAN, and a calculation can end in one that is up to 0.1 eV per atom above the lowest.", "Beside the open 4f shell of trivalent Ce, Eu or Yb, the gap in r²SCAN usually opens at the 4f levels, and was 4 to 8 times too narrow in our tests on five oxides.", "r²SCAN can choose the wrong magnetic order, or give one to a crystal that really has none."], "caution": "Some of these results are doubtful; see the notes after them.", "structure": {"cell": {"a": 6.28, "c": 9.435}, "sites": [["Ce", "4a", 0.2277, 0.2277, 0], ["Mg", "8b", 0.025, 0.7372, 0.9004], ["H", "4a", 0.7413, 0.7413, 0], ["H", "8b", 0.0352, 0.9657, 0.3793], ["H", "8b", 0.0626, 0.4285, 0.8231], ["H", "8b", 0.1614, 0.6961, 0.5046]], "relaxed_in": "r²SCAN", "starting_structure": "a calculated one from the Materials Project"}, "values": {"conductivity_W_per_m_K": 6.1, "conductivity_by_axis_W_per_m_K": {"a": 6.6, "b": 6.6, "c": 5.2}, "isotopically_pure_conductivity_W_per_m_K": 6.3, "conductivity_in_100_nm_grains_W_per_m_K": 3.9, "conductivity_by_axis_within_one_100_nm_grain_W_per_m_K": {"a": 4.1, "b": 4.1, "c": 3.4}, "frequency_below_which_heat_is_carried_in_100_nm_grains_cm-1": {"50%": 73, "90%": 204}, "percent_of_heat_by_the_lowest_three_branches_in_100_nm_grains": 67, "lattice_thermal_diffusivity_mm2_per_s": 3.0, "isochoric_heat_capacity_MJ_per_m3_K": 2.01, "heat_carriers": {"median_free_path_nm": 54, "median_speed_km_per_s": 3.1, "median_lifetime_ps": 16, "percent_of_heat_capacity_that_carries_half_the_heat": 0.83}, "frequency_below_which_heat_is_carried_cm-1": {"50%": 61, "90%": 176}, "percent_of_heat_by_frequency_cm-1": {"0 to 50": 25, "50 to 75": 41, "75 to 100": 20, "100 to 125": 2, "125 to 150": 1, "150 to 175": 1, "175 to 200": 3, "200 to 225": 2, "225 to 250": 1, "over 250": 4}, "percent_of_heat_by_branch": {"1": 29, "2": 30, "3": 19, "4": 3, "5": 6, "6": 0, "7 to 120": 13}, "modes_that_carry_the_most_heat": [{"branch": 3, "at": "q = (1/5, 0, 0)", "equivalent_wavevectors": 4, "frequency_cm-1": 62, "speed_km_per_s": 5.2, "lifetime_ps": 20, "percent_of_heat": 10.2}, {"branch": 2, "at": "q = (1/5, 0, 0)", "equivalent_wavevectors": 4, "frequency_cm-1": 44, "speed_km_per_s": 3.8, "lifetime_ps": 35, "percent_of_heat": 9.0}, {"branch": 1, "at": "q = (1/5, 0, 0)", "equivalent_wavevectors": 4, "frequency_cm-1": 37, "speed_km_per_s": 3.4, "lifetime_ps": 39, "percent_of_heat": 8.1}, {"branch": 2, "at": "q = (1/5, 0, 1/3)", "equivalent_wavevectors": 8, "frequency_cm-1": 58, "speed_km_per_s": 3.1, "lifetime_ps": 21, "percent_of_heat": 7.0}, {"branch": 1, "at": "q = (1/5, 0, 1/3)", "equivalent_wavevectors": 8, "frequency_cm-1": 54, "speed_km_per_s": 3.0, "lifetime_ps": 16, "percent_of_heat": 5.2}, {"branch": 2, "at": "q = (0, 0, 1/3)", "equivalent_wavevectors": 2, "frequency_cm-1": 42, "speed_km_per_s": 3.2, "lifetime_ps": 31, "percent_of_heat": 3.8}, {"branch": 1, "at": "q = (0, 0, 1/3)", "equivalent_wavevectors": 2, "frequency_cm-1": 40, "speed_km_per_s": 3.3, "lifetime_ps": 31, "percent_of_heat": 3.7}, {"branch": 5, "at": "q = (1/5, 0, 1/3)", "equivalent_wavevectors": 8, "frequency_cm-1": 85, "speed_km_per_s": 2.8, "lifetime_ps": 14, "percent_of_heat": 3.7}], "heat_capacity_weighted_anharmonic_linewidth_percent_of_frequency": 2.7, "cubic_forces_at_classical_thermal_displacements_percent_of_harmonic": 20, "four_phonon_percent_of_heat_carrying_phonons_scattering": 4, "tunnelling_percent_of_conductivity": 8}, "ground_state": {"method": "r²SCAN", "program": "dft", "energy_above_hull_meV_per_atom": 4, "magnetic_order": "ferromagnetic", "kind_of_order_is_decided_in_this_method": false}, "notes_on_the_results": {"notes": ["The conductivity would be 3% higher without four-phonon scattering, and unchanged in the relaxation-time approximation.", "Our own correction for the longest sound waves, which phono3py's mesh samples poorly, gives 24% of the conductivity.", "The grains' walls are taken to scatter every phonon. The conductivity in grains includes 0.51 W/(m K) of tunnelling, which was calculated again with the walls' scattering added to the modes' widths. The values by axis within one grain include tunnelling.", "Tunnelling isn't calculated again for the mean values without four-phonon scattering and with one isotope of each element, but is held at 0.51 W/(m K).", "By the fitted force constants, the lowest optical mode at Γ is 89 cm⁻¹, moving the atoms mostly perpendicular to c, with 85% of its kinetic energy on Ce and 13% on Mg; and the lowest mode of the waves that double the cell, at Z, is 58 cm⁻¹, moving the atoms mostly perpendicular to c, with 76% of its kinetic energy on Ce and 21% on Mg. A mode can be low because its atoms are heavy, so these shares needn't show which atom is held most loosely.", "The fitted force constants give no imaginary phonon.", "Its stability wasn't tested further by a spectrum from frozen waves.", "The remaining notes are on the crystal's structure and ground state.", "The magnetic order is undecided, since the lowest states are too close to rank with confidence.", "The gap depends on the order: in r²SCAN and on the same k-points, another state, with opposed spins and no net moment, has a gap that is 0.08 eV wider."]}, "run_times": {"this_property": ["Drawing of randomly displaced supercells: 4 s on 4 vCPUs (AMD EPYC).", "r²SCAN single point, 40 runs (spin-polarised): from 46 s (120 atoms, 2×2×2 k-mesh) to 3.9 min (200 atoms, 6 k-points) on 16 vCPUs, summing to 69 min.", "PBEsol+U single point, 2 runs (40 atoms, 36 k-points, spin-polarised): 45 to 78 s each on 4 vCPUs (AMD EPYC).", "PBEsol+U single point (40 atoms, 100 k-points, spin-polarised): 25 s on 16 vCPUs (AMD EPYC).", "PBEsol+U search for the lowest filling of the orbitals (40 atoms, 8 k-points, spin-polarised, light settings): 64 s on 4 vCPUs (AMD EPYC).", "PBEsol+U relaxation (40 atoms, 36 k-points, spin-polarised, 7 steps): 1.7 min on 16 vCPUs (AMD EPYC).", "PBEsol+U single point with band energies, 3 runs (40 atoms, 100 k-points, spin-polarised): from 33 s (bands at 22 k-points) to 44 s (bands at 43 k-points) on 16 vCPUs (AMD EPYC), summing to 1.9 min.", "PBEsol+U DFPT permittivity and Born charges with their ground state (40 atoms, 36 k-points, 384-point k-mesh for the field's response in a reduced basis, spin-polarised): 4.4 min on 16 vCPUs (AMD EPYC).", "phono3py and FourPhonon, phonon Boltzmann transport with three-phonon scattering and randomly sampled four-phonon processes, after a fit of force constants to given forces (40 atoms, 75 three-phonon q-points): 4.1 min on 16 vCPUs (AMD EPYC).", "Together these used 22 vCPU-hours."]}}